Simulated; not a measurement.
{"formula": "CePtSn", "space_group": "Pnma", "property": "plasma frequency and Fermi velocity", "method": {"name": "r²SCAN", "program": "The DFT code and BoltzTraP2 26.3.1", "known_error": "In our tests on 28 metals, its plasma frequencies missed the measured ones by 13% in the median and were mostly too high, most of all in the magnets Fe and FeSn, at 1.7 and 2.6 times the measured."}, "notes": ["BoltzTraP2 interpolated the bands from 2032 irreducible k-points. The sums over the Fermi surface are at 300 K, without spin–orbit coupling. The plasma frequency is Drude's, unscreened. All electrons are taken to have one mean free path λ, which isn't calculated. Correlations that make electrons heavier are left out.", "These are the figures of the magnetic order that is given, and can change much with that order.", "Where Ce's 4f states lie at the Fermi level, their correlation can make the real velocity and plasma frequency far lower.", "The remaining notes are on the crystal's structure and ground state.", "r²SCAN leaves the 4f electron of trivalent Ce at the Fermi level, which can make an insulator a metal. A partly filled 4f shell has several states in r²SCAN, and a calculation can end in one that is up to 0.1 eV per atom above the lowest.", "r²SCAN can give a metal moments that are too large, or that the real one lacks, and can choose the wrong order."], "caution": "The crystal's structure or ground state is in some doubt; see the notes after the results.", "structure": {"cell": {"a": 7.489, "b": 4.658, "c": 8.039}, "sites": [["Ce", "4c", 0.0131, 0.25, 0.1977], ["Pt", "4c", 0.2861, 0.25, 0.9112], ["Sn", "4c", 0.1764, 0.25, 0.5842]], "relaxed_in": "r²SCAN", "starting_structure": "a measured one from the Crystallography Open Database"}, "values": {"plasma_frequency_eV": 2.04, "rms_fermi_velocity_1e5_m_per_s": 2.23, "resistivity_times_mean_free_path_1e-16_ohm_m2": 29.6, "lowest_plasma_frequency_eV": 1.76, "highest_plasma_frequency_eV": 2.24, "resistivity_times_mean_free_path_along_best_axis_1e-16_ohm_m2": 23.3, "resistivity_times_mean_free_path_along_worst_axis_1e-16_ohm_m2": 35.3}, "ground_state": {"method": "r²SCAN", "program": "dft", "energy_above_hull_meV_per_atom": 0, "magnetic_order": "antiferromagnetic", "kind_of_order_is_decided_in_this_method": false}, "notes_on_the_results": {"notes": ["The plasma frequency is 2.24 eV along b, 2.08 along c and 1.76 along a, with a root mean square of 2.04. On their own k-mesh, these sums have 0.74 states per eV and atom at the Fermi level.", "The resistivity times λ is 23.3 × 10⁻¹⁶ Ω m² along b, 33.3 along c and 35.3 along a, with a harmonic mean of 29.6.", "The remaining notes are on the crystal's structure and ground state.", "The crystal's relaxation began in space group Pna2_1 with 12 atoms in the primitive cell, and ended within 0.03 Å of the higher symmetry of space group Pnma.", "The magnetic order is undecided, since the lowest states are too close to rank with confidence."]}, "run_times": {"this_property": ["r²SCAN single point with band energies, 17 runs (24 atoms, 192 k-points, spin-polarised): from 1.7 min (bands at 48 k-points) to 4.9 min (bands at 320 k-points) on 16 vCPUs (AMD EPYC), summing to 61 min.", "BoltzTraP2, band interpolation and Boltzmann transport, 5 runs (24 atoms, 28 bands): from 4 s (48 irreducible k-points) to 36 s (2,032 irreducible k-points) on 4 vCPUs (AMD EPYC), summing to 61 s.", "Together these used 16 vCPU-hours."]}}